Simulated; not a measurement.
{"formula": "TlUWO6", "space_group": "Imma", "property": "Bader charges", "method": {"name": "r²SCAN+U (U = 1 eV on uranium and 3 eV on W), with Bader's analysis of the density", "program": "our DFT code", "known_error": "In our tests on over 100 crystals, our DFT code's and VASP's mean charges of an element differed by 0.01 e in the median, and by about 0.3 e at most, in perchlorates, where our DFT code's match a calculation with all the electrons."}, "notes": ["A Bader charge is not an oxidation state: in a salt it's usually smaller, and in an alloy it also counts how the atoms share the space.", "Our own script averages the atoms' charges, and gives any maximum of the density on a bond between two like atoms of a non-metal or metalloid to those atoms.", "The values leave out spin–orbit coupling.", "The remaining notes are on the crystal's structure and ground state.", "The ground state's moments on uranium are the spins alone, without the orbital moments that spin–orbit coupling brings. The real moments on uranium, and their order, may be quite different, or they may vanish.", "In our tests on UO₂, CeO₂ and CeF₃, the gap in r²SCAN+U was about 1 to 3 eV too narrow (against the measured gaps in Chen and Kaltsoyannis, J. Phys. Chem. C 126, 11426, 2022; Lukens et al., Chemical Science, 2023; and Itoh et al., Journal of Luminescence, 2009).", "With spin–orbit coupling a gap in r²SCAN+U is usually too narrow, so it needn't be nearer the real one than the gap without.", "r²SCAN+U can choose the wrong magnetic order, or give one to a crystal that really has none."], "caution": "The crystal's structure or ground state is in some doubt; see the notes after the results.", "values": {"mean_charges_e": {"Tl": 0.86, "U": 2.91, "W": 3.28, "O": -1.17}, "mean_basin_volumes_Å3": {"Tl": 36.2, "U": 15.5, "W": 8.5, "O": 15.7}}, "structure": {"cell": {"a": 7.372, "b": 7.77, "c": 10.918}, "sites": [["Tl", "4e", 0, 0.25, 0.6718], ["U", "4a", 0, 0, 0], ["W", "4c", 0.25, 0.25, 0.25], ["O", "4e", 0, 0.25, 0.2965], ["O", "4e", 0, 0.25, 0.9171], ["O", "16j", 0.2009, 0.0745, 0.1323]], "relaxed_in": "r²SCAN+U (U = 1 eV on uranium and 3 eV on W)", "starting_structure": "a calculated one from the Alexandria database"}, "ground_state": {"method": "r²SCAN+U", "program": "our DFT code", "energy_above_hull_meV_per_atom": 48, "magnetic_order": "antiferromagnetic"}, "notes_on_the_results": {"notes": ["The remaining notes are on the crystal's structure and ground state.", "The ground state's band edges weren't searched for again with spin–orbit coupling, so its gap with that may be too wide."]}, "run_times": {"this_property": ["Our DFT code, r²SCAN+U single point with Bader charges (36 atoms, 64 k-points, spin-polarised): 60 s on 16 vCPUs (Intel Xeon)."]}}